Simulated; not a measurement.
{"formula": "Ti6IrAu", "space_group": "Pm-3", "property": "magnetic moments under pressure", "method": {"name": "r²SCAN, from cells of slightly less and more volume with the shape and atoms relaxed, at 0 K", "program": "dft", "known_error": "In our tests of r²SCAN on three strongly magnetic metals, the net moment's fall with pressure was within 12% of the measured one in two of them, but three times too small in YFe₂, and in 29 crystals whose d ln m/d ln V was 1 or more, another meta-GGA found no magnetic order in half, and typically differed by a factor of two in the rest."}, "notes": ["The values leave out spin–orbit coupling."], "caution": "Some of these results are doubtful; see the notes after them.", "values": {"log_moment_slope_with_log_volume": 1.68, "hydrostatic_bulk_modulus_GPa": 160}, "structure": {"cell": {"a": 5.05}, "sites": [["Ti", "6f", 0.2467, 0, 0.5], ["Ir", "1a", 0, 0, 0], ["Au", "1b", 0.5, 0.5, 0.5]], "relaxed_in": "r²SCAN", "starting_structure": "a calculated one, made by putting other elements into a structure from the Materials Project or the Crystallography Open Database and relaxing it with the learned potential PET-OMat"}, "ground_state": {"method": "r²SCAN", "program": "dft", "energy_above_hull_meV_per_atom": 3, "magnetic_order": "ferrimagnetic", "kind_of_order_is_decided_in_this_method": false}, "notes_on_the_results": {"notes": ["With 2% less and more volume (steps of 0.02 in ln V), and the shape and atoms relaxed, in the same magnetic order, the pressure changes by +3.34 and −3.07 GPa, which is a bulk modulus of 160 GPa.", "The integral of the spin density's size, which is 0.40 μB per atom, changes by −3.40% when squeezed and by +3.31% when stretched, so d ln m/d ln V is 1.68. The net moment changes by −0.027 and +0.024 μB per formula unit.", "Its elastic constants didn't settle whether the structure is mechanically stable, and these results are for it with its symmetry kept.", "The remaining notes are on the crystal's structure and ground state.", "The magnetic order is undecided, since the lowest states are too close to rank with confidence. DFT often gives a metal weak moments that the real one lacks, so this one's may not be real."]}, "run_times": {"this_property": ["r²SCAN relaxation in a fixed cell, 6 runs (8 atoms, 686 k-points, spin-polarised): from 17 s (1 step) to 40 s (3 steps) on 16 vCPUs, summing to 2.7 min."]}}